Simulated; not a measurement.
{"formula": "TiNi6Al", "space_group": "P4/mmm", "property": "magnetic ground state among collinear orders", "method": {"name": "r²SCAN", "program": "dft", "known_error": "On metals of V to Ni other than oxides and halides in our tests, it told rightly whether a magnet has a net moment or is an antiferromagnet in 82 of 96, made strong magnets' net moments 14% too large on average, and gave moments to 13 of 22 that have no magnetic order. Its competing phases and elements may have used any of our builds. Put on one zero, their energies agreed within 0.13 meV per atom in nine of ten, but about one magnetic run in fifty ended in another state."}, "notes": ["The moments are spins alone, and a site's is that within a sphere whose radius is about 0.4 of its atom's shortest bond.", "A label such as Ni1 counts that element's sites, in the structure's order.", "Moments that are too large can reverse the polarisation's sign, as they do in iron.", "In our tests r²SCAN made most magnetic metals' net moments too large, a few by over half. A weak moment can be several times too large, and even a large one may not be real."], "caution": "Some of these results are doubtful; see the notes after them.", "structure": {"cell": {"a": 3.561, "c": 7.034}, "sites": [["Ti", "1a", 0, 0, 0], ["Ni", "1c", 0.5, 0.5, 0], ["Ni", "1d", 0.5, 0.5, 0.5], ["Ni", "4i", 0, 0.5, 0.253], ["Al", "1b", 0, 0, 0.5]], "relaxed_in": "r²SCAN", "starting_structure": "a calculated one from the Materials Project"}, "values": {"magnetic_order": "ferromagnetic", "kind_of_order_is_decided_in_this_method": false, "net_moment_μB_per_formula_unit": 0.57, "magnetisation_T": 0.075, "site_moments_μB": {"Ti": -0.08, "Ni1": 0.08, "Ni2": 0.2, "Ni3": 0.13}, "spin_polarisation_at_fermi_level_percent": -74, "list_of_orders": [{"order": "parallel spins", "energy_meV_per_magnetic_atom": 0}, {"order": "spins opposed in all of the Ni2–Ni2 pairs at 7.03 Å", "energy_meV_per_magnetic_atom": 2.2}, {"order": "no moments", "energy_meV_per_magnetic_atom": 3.6}]}, "ground_state": {"method": "r²SCAN", "program": "dft", "energy_above_hull_meV_per_atom": 0}, "notes_on_the_results": {"notes": ["By their coarse meshes of k-points, the list's energies can be several meV off.", "The polarisation is averaged over about 0.1 eV, and is negative since it favours the minority spin.", "The magnetic order is undecided, since the lowest states are too close to rank with confidence. One of them has opposed spins and no net moment, and the values are for another. DFT often gives a metal weak moments that the real one lacks, so this one's may not be real.", "This is the lowest state found from eight collinear starts. The list's distances and energies, per magnetic atom, are from rougher runs with fewer k-points, on the structure relaxed from parallel spins. With the full k-points, and relaxed only where that promised a gain, the best other state lies 2.3 meV per magnetic atom higher. The atoms that count as magnetic here are 5/6 of the Ni."]}}